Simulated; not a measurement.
{"formula": "SiO2", "space_group": "P-1", "property": "Bader charges", "method": {"name": "r²SCAN, with Bader's analysis of the density", "program": "our DFT code", "known_error": "In our tests on over 100 crystals, our DFT code's and VASP's mean charges of an element differed by 0.01 e in the median, and by about 0.3 e at most, in perchlorates, where our DFT code's match a calculation with all the electrons."}, "notes": ["A Bader charge is not an oxidation state: in a salt it's usually smaller, and in an alloy it also counts how the atoms share the space.", "Our own script averages the atoms' charges, and gives any maximum of the density on a bond between two like atoms of a non-metal or metalloid to those atoms.", "The remaining notes are on the crystal's structure and ground state.", "The gap in r²SCAN is typically 20 to 30% too narrow, by our tests."], "caution": "The crystal's structure or ground state is in some doubt; see the notes after the results.", "values": {"mean_charges_e": {"Si": 3.37, "O": -1.68}, "mean_basin_volumes_Å3": {"Si": 2.7, "O": 18.2}}, "structure": {"cell": {"a": 7.376, "b": 11.418, "c": 11.572, "alpha": 104.87, "beta": 94.34, "gamma": 96.11}, "sites": [["Si", "2i", 0.0429, 0.2385, 0.0688], ["Si", "2i", 0.0793, 0.5355, 0.7413], ["Si", "2i", 0.2206, 0.4109, 0.9296], ["Si", "2i", 0.3007, 0.5585, 0.377], ["Si", "2i", 0.3331, 0.8654, 0.0569], ["Si", "2i", 0.3776, 0.6364, 0.1415], ["Si", "2i", 0.4065, 0.1435, 0.1447], ["Si", "2i", 0.4338, 0.6403, 0.6412], ["O", "2i", 0.0202, 0.6582, 0.8247], ["O", "2i", 0.0807, 0.5253, 0.367], ["O", "2i", 0.1051, 0.4373, 0.8176], ["O", "2i", 0.1145, 0.297, 0.9651], ["O", "2i", 0.1317, 0.8631, 0.9896], ["O", "2i", 0.2016, 0.1761, 0.1239], ["O", "2i", 0.2419, 0.5303, 0.0435], ["O", "2i", 0.2685, 0.5681, 0.6892], ["O", "2i", 0.3265, 0.7689, 0.1369], ["O", "2i", 0.3573, 0.624, 0.275], ["O", "2i", 0.3717, 0.6497, 0.5076], ["O", "2i", 0.3911, 0.4332, 0.3598], ["O", "2i", 0.3989, 0.0012, 0.142], ["O", "2i", 0.4167, 0.3772, 0.8908], ["O", "2i", 0.4772, 0.8272, 0.9597], ["O", "2i", 0.4922, 0.7766, 0.7267]], "relaxed_in": "r²SCAN", "starting_structure": "a calculated one from the Materials Project"}, "ground_state": {"method": "r²SCAN", "program": "our DFT code", "energy_above_hull_meV_per_atom": 19, "magnetic_order": "none"}, "notes_on_the_results": {"notes": ["The basins leave out 33% of the cell, where the density is under 0.001 electrons per bohr³.", "The remaining notes are on the crystal's structure and ground state.", "The crystal lies 19 meV per atom above another structure of this formula, a measured one (COD 9005017) in space group P3_221."]}, "run_times": {"this_property": ["Our DFT code, r²SCAN single point with Bader charges (48 atoms, 48 k-points): 39 s on 16 vCPUs (AMD EPYC)."]}}